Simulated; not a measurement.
{"material": "amorphous Si₆₄Ti₂₅Al₁₁ oxide", "nominal_atomic_percent": {"Al": 3.74, "O": 66.04, "Si": 21.73, "Ti": 8.49}, "how_its_cells_were_made": "The learned potential PET-MAD-S 1.6 cooled 6 melts of about 102 atoms (starting temperature 4200 to 4400 K) at 93 to 96 K/ps, with its pressure corrected to DFT's, to 45% of their starting temperature, and then to 300 K in a few ps. VASP, in r²SCAN+rVV10 without spin, then relaxed each glass's atoms and volume at 0 K. Springs kept the hot anions from pairing. So fast a quench leaves more disorder than a real glass has, and the composition may really crystallise or unmix.", "cells": 6, "density": {"method": "The volume that VASP's r²SCAN+rVV10 gave after the learned potential's quench.", "known_error": "It was 4% from the measured density (root mean square) in 45 oxide glasses and dense films.", "g_per_cm3": 2.48}, "thermal_conductivity": {"method": "Calculated by the harmonic theory of Allen and Feldman, in r²SCAN+rVV10 without spin, by our plane-wave PAW DFT code. That relaxed each cell's atoms again at its volume, to 0.003 eV/Å, and found its force constants by perturbation theory, at 500 eV and Γ. They were interpolated to 4×4×4 wavevectors, with the long-ranged forces of the Born charges. A mode's diffusivity sums its couplings to the others by the heat flux, and we gave that sum's delta function a Gaussian's standard deviation of 1.4 to 1.5 meV, which is four spacings of the lower half of the modes. The modes have Bose–Einstein statistics, and the structure is frozen at every temperature. Anharmonicity, the long free paths of sound waves, any electrons' heat and a film's interfaces are left out.", "known_error": "It usually reads low, and it failed its check on films. For about 55 bulk oxide glasses at room temperature, it gave a median 0.8 of the measured value, and 0.65 to 1.1 for eight in ten. About a quarter of those were measured as diffusivities, which we multiplied by our own heat capacities. For 19 oxide and nitride films the median was 0.8 too, but that range was 0.5 to 1.6, and it predicted the changes between one laboratory's films no better than assuming none. In–Zn and In–Ga–Zn oxides read 0.45 to 0.75, and no oxide of Hf or Zr could be checked. Other temperatures are nearly unchecked, and the cold values can be much lower still, as Si₃N₄'s was at 100 K.", "numerical_tests": "In tests on three to fourteen oxide cells each, other k-points, a higher cutoff or HSE06 moved the value at 300 K by under 2%. Twice the atoms moved Al₂O₃'s by 2%, and SiO₂'s by −1 ± 8%. VASP's force constants, with our own sum, agreed within 3% in two cells.", "at_300_k_w_per_m_k": 0.884, "its_standard_error_over_the_cells": 0.03, "by_cell_at_300_k_w_per_m_k": {"1": 0.846, "2": 0.815, "3": 0.869, "4": 0.996, "5": 0.85, "6": 0.931}, "thermal_diffusivity_at_300_k_mm2_per_s": 0.495, "by_temperature_w_per_m_k": {"100 K": 0.452, "150 K": 0.621, "200 K": 0.737, "250 K": 0.821, "300 K": 0.884, "400 K": 0.971, "500 K": 1.02, "600 K": 1.06}}, "minimum_thermal_conductivity": {"method": "Cahill and Pohl's formula, for comparison, with the speeds of sound from Voigt's averages of VASP's r²SCAN+rVV10 elastic constants. For those a learned potential proposed how the ions follow a strain.", "known_error": "For about 75 oxides and nitrides, the value at 300 K was a median 1.0 times the measured one, and 0.7 to 1.6 for eight in ten. Such cells' Young's moduli average about a fifth under the measured ones, so the speeds are probably a tenth low.", "longitudinal_and_transverse_speeds_km_per_s": [5.53, 3.34], "at_300_k_w_per_m_k": 1.0, "at_high_temperature_w_per_m_k": 1.1}, "thermodynamics": {"method": "Our harmonic sums over the same r²SCAN+rVV10 modes of our DFT code, at constant volume.", "known_error": "They weren't checked against measurements. They leave out anharmonicity, expansion, the glass transition and the configurational entropy.", "heat_capacity_j_per_g_k": {"100 K": 0.264, "150 K": 0.412, "200 K": 0.534, "250 K": 0.636, "300 K": 0.719, "400 K": 0.844, "500 K": 0.926, "600 K": 0.981}, "vibrational_entropy_at_300_k_j_per_k_and_mole_of_atoms": 15.2, "zero_point_energy_mev_per_atom": 96.1}, "vibrations": {"method": "Our sums over the same harmonic r²SCAN+rVV10 modes and Allen–Feldman diffusivities of our DFT code, with the cells pooled. A participation ratio is 1 where all atoms share a mode's energy equally.", "known_error": "They weren't checked against measurements. In four cells of various glasses, VASP's wavenumbers agreed within about 5 cm⁻¹ (root mean square). So small a cell describes the lowest band poorly, and overstates a localised mode's participation ratio.", "columns": ["per cent of the modes", "their mean diffusivity in mm²/s", "per cent of the conductivity at 300 K", "their mean participation ratio at Γ", "per cent of the infrared intensity at Γ, by the Born charges of every cell"], "by_wavenumber_per_cm": {"0 to 100": [6.4, 0.907, 18.3, 0.49, 0.1], "100 to 200": [12.7, 0.743, 29.1, 0.5, 0.5], "200 to 300": [13.6, 0.54, 21.2, 0.47, 1.9], "300 to 400": [13.6, 0.39, 13.7, 0.46, 6.0], "400 to 500": [10.5, 0.286, 6.8, 0.41, 10.1], "500 to 600": [6.6, 0.281, 3.5, 0.35, 5.7], "600 to 700": [6.3, 0.262, 2.5, 0.31, 7.6], "700 to 800": [7.4, 0.243, 2.2, 0.28, 11.1], "800 to 900": [5.0, 0.153, 0.7, 0.17, 9.8], "900 to 1000": [4.8, 0.187, 0.6, 0.15, 17.5], "1000 to 1100": [6.8, 0.207, 0.7, 0.18, 20.3], "1100 to 1200": [5.2, 0.246, 0.5, 0.14, 8.2], "1200 to 1300": [1.0, 0.137, 0.0, 0.05, 1.1]}}, "dielectric_response": {"method": "Perturbation theory in r²SCAN+rVV10 by our DFT code, on a shifted 2×2×2 mesh, with the ions' part from the harmonic modes at Γ. One soft mode can dominate that part in a cell, so these are medians over every cell.", "known_error": "These weren't themselves checked against measurements. In 356 oxide cells both constants were a median 2% above those of a method in VASP, whose static constant erred by about 25% against measured oxides. That one was 1.6 to 1.8 times too high for five of nine films with much La or Zr, and only 0.4 to 0.6 of the four highest measured constants, those of Nb₂O₅, SrTa₂O₆, LaLuO₃ and a bismuth borate.", "electronic_dielectric_constant": 2.63, "static_dielectric_constant": 5.79, "mean_born_charges_e": {"Al": 2.81, "O": -1.79, "Si": 3.43, "Ti": 3.94}}, "run_times": ["r²SCAN+rVV10 relaxation, perturbation theory with a field and Allen–Feldman sums in our DFT code, 6 runs (100 to 103 atoms): 434 to 925 s each on 16 vCPUs (AMD EPYC)."]}